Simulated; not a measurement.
{"formula": "C4H2Cl2N4O2", "space_group": "C2/c", "property": "point defect", "of": {"defect": "F on O's site", "site": ["O", "8f", 0.022, 0.1569, 0.0758]}, "method": {"name": "r²SCAN+rVV10 supercell at one k-point, searched from several starting structures in PBEsol, corrected for its size, and set against HSE06's band edges", "program": "VASP 6.6.1, with our DFT code for the band edges and the permittivity, and pydefect 0.10.1 for the correction"}, "notes": ["Charges from +3 to −1 were calculated, in a supercell of 112 atoms whose images lie 9.3 Å apart. There, at one mean-value k-point, away from Γ, VASP relaxed 17 defect structures with PBEsol, and then, with r²SCAN+rVV10, the best at each charge that the defect held. A relaxation stops, often at its first step in the second functional, once it is predicted to gain under 4 meV more in the first or 8 meV in the second, and that gain is counted. One that runs out of steps may have up to 50 meV left. The size correction (after Kumagai and Oba) uses a static permittivity of 2.9 to 4.5 by axis. Of two sites it is on the one that is lowest at a charge of +1, by 0.08 eV in PBEsol. Its other charges were started only there, and on another site its levels may differ.", "The remaining notes are on the crystal's structure and ground state.", "In a crystal of molecules, the gap in r²SCAN+rVV10 was typically 35 to 45% narrower than by G₀W₀ in our tests."], "caution": "Some of these results are doubtful; see the notes after them.", "values": {"host_band_gap_eV": 3.5, "stable_charges": [1, 0, -1], "transition_levels": [{"charges": "+1/0", "above_valence_band_eV": 0.9, "below_conduction_band_eV": 2.6}, {"charges": "0/-1", "above_valence_band_eV": 2.18, "below_conduction_band_eV": 1.32}], "formation_energy_with_fermi_level_at_valence_band_top_eV": {"+1": -0.29, "0": 0.61, "-1": 2.8}, "formation_energy_with_fermi_level_in_mid_gap_eV": 0.61, "growth_for_these_energies": {"chemical_potentials_from_elements_at_0_K_eV": {"F": -2.54, "O": -2.08}, "in_equilibrium_with": ["the phases into which the crystal would decompose, in its place", "elemental C", "solid C₂Cl₆ from the Materials Project", "solid CO₂ from the Materials Project", "solid CF₄ from the Materials Project"]}, "unpaired_electrons": {"+1": 0, "0": 1, "-1": 0}, "capture_of_a_carrier": {"charge_before": -1, "captures": "hole", "zero_phonon_line_eV": 2.18, "relaxation_energy_eV": 0.76, "mean_phonon_energy_meV": 80, "huang_rhys_factor": null, "classical_barrier_to_nonradiative_capture_eV": 0.67, "emission_peak_if_radiative_eV": 1.43, "emission_width_at_300_K_eV": 0.61}}, "structure": {"cell": {"a": 17.511, "b": 6.495, "c": 13.884, "beta": 115.71}, "sites": [["C", "8f", 0.1128, 0.4314, 0.1173], ["C", "8f", 0.1426, 0.3839, 0.6735], ["C", "8f", 0.1639, 0.3381, 0.0718], ["C", "8f", 0.2523, 0.3869, 0.6317], ["H", "8f", 0.0979, 0.0745, 0.0115], ["H", "8f", 0.1874, 0.1211, 0.9858], ["O", "8f", 0.0212, 0.4501, 0.3926], ["O", "8f", 0.022, 0.1569, 0.0758], ["N", "8f", 0.0335, 0.3415, 0.1002], ["N", "8f", 0.148, 0.1618, 0.0195], ["N", "8f", 0.2132, 0.2932, 0.6827], ["N", "8f", 0.2334, 0.4405, 0.0784], ["Cl", "8f", 0.0934, 0.2628, 0.7404], ["Cl", "8f", 0.1593, 0.238, 0.3646]], "relaxed_in": "r²SCAN+rVV10", "starting_structure": "a measured one from the Crystallography Open Database"}, "ground_state": {"method": "r²SCAN+rVV10", "program": "our DFT code", "energy_above_hull_meV_per_atom": 369, "magnetic_order": "none"}, "notes_on_the_results": {"notes": ["Aligned by the mean electrostatic potential, HSE06's valence-band top lies 0.41 eV below r²SCAN+rVV10's, and its conduction-band bottom 0.43 eV above r²SCAN+rVV10's, whose gap is 2.67 eV with the supercell's settings. Unless it is said below, a deep level stays put while those edges move, so its depth changes by that edge's shift.", "At a charge of +1, it has 1 N at 1.47 Å, where O had 1 N at 1.24 Å. At a charge of 0, with one unpaired electron and 74% of the atoms' spin on one O and one N, it has 1 N at 1.64 Å and 1 H at 1.99 Å, where O had 1 N at 1.24 Å and 1 H at 1.97 Å, and lies 0.5 Å off the site. At a charge of −1, it has 2 H at 1.44 to 1.48 Å, where O had 1 N at 1.24 Å (of which 1 N is now 2.94 Å away), and lies 1.5 Å off the site, and one O atom has moved 1.0 Å away from the defect's site.", "By these energies the crystal can't form from Cl₂, H₂, N₂ and O₂ at 1000 K and 1 bar (−1.20 eV for Cl, −0.71 eV for H, −1.03 eV for N and −1.10 eV for O), so, of the growths that its competing phases allow, the one that needs the least of those gases is taken, whether or not it is the best. These energies put the crystal 357 meV per atom above its competing phases of other formulas, so it is taken as level with them, which narrows the chemical potentials' range or fixes them.", "At a charge of −1 the defect can capture a hole from the valence-band top, which frees 2.18 eV. The atoms then move, by 9.5 amu^½ Å in mass-weighted distance, and give 0.76 eV to phonons, so the emission peaks at 1.43 eV. Of that relaxation, 0.09 eV is the correction for the cell's size, mostly for the ions' polarisation beyond it. The motion and its forces are only those within the cell. By the forces that set off that motion, the phonons' mean energy is 80 meV, and so the Huang–Rhys factor is 9.4. That makes the band 0.58 eV wide at half its height in the cold, and 0.61 eV at 300 K. The two states' parabolas cross 0.67 eV up, which is the classical barrier to capture without light. Any error in HSE06's gap passes into these energies. Stiff modes rule the phonons' mean energy, and far softer ones the atoms' motion, so that Huang–Rhys factor can't be trusted. In our tests in GaN, this method's emission peaks were 0.15 to 0.9 eV too low.", "With the Fermi level less than 0.29 eV above the valence-band top, or less than 0.70 eV below the conduction-band bottom, its energy is below zero, so it would form until it had pushed the Fermi level back. No growth is in equilibrium with so unstable a crystal. Its own atoms' chemical potentials are on average 0.36 eV higher than those that are used, and one element's may be many times that, which would shift the formation energies, but not the levels.", "Only the nearest neighbours are listed, so longer bonds may be left out. HSE06 often makes so wide a gap too narrow, by a few tenths of an eV or, in the widest, by over 2 eV, so levels may lie further from one edge or both than is given, and one just inside the true gap may be missed. The edges' error also passes into the formation energies of charged states, and of those with a shallow or localised carrier.", "The remaining notes are on the crystal's structure and ground state.", "Its volume ends 7% smaller than in the measured structure from which it began. The calculation leaves out thermal and zero-point expansion."], "on_the_method": {"known_error": "Twenty donors' levels were 0.15 eV from measured ones on average, but the seven deeper than 0.1 eV were 0.4 off and the worst 1.4; formation energies were 0.5 eV off for Schottky and Frenkel pairs, nearly all in halides, and a like calculation of neutral oxygen vacancies was 0.8 eV off."}}, "run_times": {"this_property": ["Our DFT code, r²SCAN single point, 2 runs (56 atoms): 17 s (24 k-points) and 31 s (72 k-points) on 16 vCPUs (Intel Xeon).", "Our DFT code, r²SCAN single point with band energies, 4 runs (56 atoms): from 8 s (24 k-points, bands at 10 k-points) to 28 s (24 k-points, bands at 52 k-points) on 16 vCPUs, summing to 70 s.", "Our DFT code, HSE06 single point with band energies (56 atoms, 16 k-points, bands at 2 k-points): 7.0 min on 32 vCPUs (AMD EPYC).", "Our DFT code, r²SCAN DFPT Γ-point phonons, permittivity and Born charges with their ground state (56 atoms, 24 k-points, further k-points of its own for the field's response): 4.6 min on 16 vCPUs (Intel Xeon).", "pydefect, finite-size charge corrections, 17 runs: 2 to 4 s each on 4 vCPUs, summing to 43 s.", "Its runs, timed or not, include those on the perfect crystal, and any on an element, but not those behind its hull of competing phases."]}}